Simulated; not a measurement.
{"formula": "MnOF2", "space_group": "C2/m", "property": "magnetic ordering temperature, exchange couplings and magnons", "method": {"name": "r²SCAN+U+rVV10 (U = 1.7 eV on Mn) fit to collinear orders' energies, with a classical Monte Carlo", "program": "The DFT code and UppASD 6.0.2", "known_error": "On oxides and fluorides with a U it was mostly too low, and came within a quarter of the measured ordering temperature for 7 of 9 in our first test but only 1 of 11 in a second, where it gave 0.1 to 2 times the measured one, and it was far too high for a ferromagnetic iodide."}, "notes": ["These values belong to the calculated collinear order, which may well not be the real one, and another order would have others.", "The couplings are from the energies of collinear orders, with the relaxed crystal held. 24 runs were made, in cells of up to 32 atoms. The k-meshes have 24 to 80 points. The order's distortion, which is averaged out of the structure, is left out of these runs too. It lowers the calculated order, so the model can understate that order's stability and its ordering temperature.", "The Curie–Weiss temperature is much rougher than an ordering temperature, and can have the wrong sign where couplings compete.", "With the same couplings, quantum spins S would have mean-field and Curie–Weiss temperatures (S + 1)/S times as large as these classical ones.", "With a U the couplings and magnons may still be too strong. Classical spins order too low, which can hide that in the temperature.", "The remaining notes are on the crystal's structure and ground state.", "In our tests on five chlorides and bromides, the gap in r²SCAN with a U was up to 1.5 eV too narrow. We have tested no fluoride, whose gap may be several eV too narrow.", "r²SCAN+U+rVV10 can choose the wrong magnetic order, or give one to a crystal that really has none."], "caution": "Some of these results are doubtful; see the notes after them.", "structure": {"cell": {"a": 13.3, "b": 3.315, "c": 5.72, "beta": 96.3}, "sites": [["Mn", "4i", 0.2473, 0, 0.2482], ["O", "4i", 0.4993, 0, 0.6052], ["F", "4i", 0.1799, 0, 0.5686], ["F", "4i", 0.3233, 0, 0.9386]], "relaxed_in": "r²SCAN+U+rVV10 (U = 1.7 eV on Mn)", "starting_structure": "a calculated one from the Alexandria database"}, "values": {"curie_temperature_K": null}, "ground_state": {"method": "r²SCAN+U+rVV10", "program": "dft", "energy_above_hull_meV_per_atom": 167, "magnetic_order": "ferrimagnetic", "kind_of_order_is_decided_in_this_method": false}, "notes_on_the_results": {"notes": ["The fit is too poor for any of the figures below to be given as a value. Such a misfit comes from couplings of more than two spins, from orbitals that are filled differently in different orders, or from longer couplings than could be fitted.", "They are fitted to E = −Σ J e·e over pairs of unit vectors, so a positive J favours parallel spins. There are 8 couplings, out to 6.9 Å, which take in those of longer bonds. Of the couplings, 7 are too small to tell from none, and taken as none. The fit has no separate term for one bond within that reach, at 6.63 Å, so its coupling is either missing or taken in by others. The model lacks a coupling between spins two steps apart along a row of neighbours, at 6.6 Å. The fit misses the energies by 330 meV per spin, where those energies span 1000 meV per spin. The spins are Mn 4.0 μB, by the orders' net moments.", "The chief couplings in meV, each with the first atom's number of such neighbours and how their spins lie: Mn–Mn +105.9 (4 at 6.85 Å, opposed).", "All of one atom's couplings add up to: Mn −424 meV. In such a sum each counts as positive where it favours this order. In the model, parallel spins lie 424 meV per spin below this order, with the structure held.", "Cooled in UppASD, the model ends in a spiral or canted state, 420 meV per spin below this order. In that state the Mn–Mn pairs at 6.85 Å that are opposed in this order have a mean cosine of +1.00. The gain is under twice what the fit misses its own energies by, so it doesn't show which state is really lower.", "In a classical Monte Carlo (UppASD) the cooled state orders at 703 K, against 1640 K in mean field. That state isn't the collinear order that was calculated. In one direction its order has next to no stiffness, since its layers or chains are hardly coupled or since couplings cancel, and a lone layer or chain of such spins never quite orders. So the Monte Carlo's figure is only an estimate: the temperature at which the order spreads across the finite sample that was simulated, or across one of its layers. Whether and where the real crystal orders would depend on its anisotropy and on quantum fluctuations, which are left out. The Curie–Weiss temperature is +1640 K for these classical spins.", "The remaining notes are on the crystal's structure and ground state.", "The crystal's relaxation began in space group P-1 with 8 atoms in the primitive cell, and ended within 0.03 Å of the higher symmetry of space group C2/m.", "Started from a learned potential's guess instead, DFT relaxes the crystal into another form, with space group C2/m and 12.49 Å³ per atom, which is 38 meV per atom lower, and which the energy above the hull doesn't count.", "Another structure of this formula, one from the Materials Project in space group P2_1/c, lies 29 meV per atom below the crystal.", "The crystal holds O₂ or O₃ units that are hardly reduced. They gain from oxygen's fitted energy without having reacted, so it looks more stable than it is.", "The magnetic order is undecided, since the lowest states are too close to rank with confidence.", "The gap depends on the order: in r²SCAN+U+rVV10 and on the same k-points, another state, with opposed spins and no net moment, has a gap that is 0.41 eV wider.", "In its magnetic order, a distortion shifts atoms by up to 0.02 Å, which is averaged out in the structure that is given."]}, "run_times": {"this_property": ["r²SCAN+U+rVV10 single point, 5 runs (spin-polarised): from 19 s (8 atoms, 80 k-points) to 29 s (16 atoms, 40 k-points) on 4 vCPUs (Intel Xeon), summing to 2.0 min.", "r²SCAN+U+rVV10 single point, 19 runs (spin-polarised): from 6 s (16 atoms, 36 k-points) to 32 s (32 atoms, 24 k-points) on 16 vCPUs (Intel Xeon), summing to 4.9 min.", "UppASD, classical Heisenberg Monte Carlo temperature scan with the model's ground state (4 spins and 8 couplings per cell, supercells of some thousands of spins): 74 s on 16 vCPUs (AMD EPYC).", "Together these used 1.8 vCPU-hours."]}}